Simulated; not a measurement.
{"formula": "LaSn2Bi2", "space_group": "Cmcm", "property": "electric field gradients and quadrupole couplings", "method": {"name": "r²SCAN+rVV10", "program": "dft", "known_error": "In our tests on 74 crystals, 83 quadrupole couplings of various elements lay typically 10% from the measured ones, and within 25% four times in five, though small ones can be far off."}, "notes": ["The gradients are for atoms at rest. Vzz is the tensor's principal value of largest size. A coupling is the size of eQVzz/h, for the isotope's tabulated quadrupole moment Q (Stone, IAEA, INDC(NDS)-0833, 2021, and for Bi arXiv:2503.19488). A site's number counts its element's sites in the structure's order. The gradients are calculated with harder PAW data than usual, which can change the gradients at elements other than Bi by about a tenth.", "Spin–orbit coupling is left out, which can move the gradients at and beside Sn and Bi. In our tests it moved some heavy elements' by next to nothing, and Bi's in Bi₂Se₃ by over half."], "caution": "Some of these results are doubtful; see the notes after them.", "values": {"sites": {"La": {"Vzz_1e21_V_per_m2": 3.06, "asymmetry": 0.86, "isotope": "139La", "quadrupole_coupling_size_MHz": 15.3, "highest_NQR_line_MHz": 3.01}, "Sn1": {"Vzz_1e21_V_per_m2": 6.25, "asymmetry": 0.17}, "Sn2": {"Vzz_1e21_V_per_m2": -6.35, "asymmetry": 0.37}, "Bi1": {"Vzz_1e21_V_per_m2": 85.9, "asymmetry": 0.44, "Vzz_axis": "along b", "isotope": "209Bi", "quadrupole_coupling_size_MHz": 877, "highest_NQR_line_MHz": 144}, "Bi2": {"Vzz_1e21_V_per_m2": -50.2, "asymmetry": 0.36, "Vzz_axis": "along b", "isotope": "209Bi", "quadrupole_coupling_size_MHz": 512, "highest_NQR_line_MHz": 84.5}}}, "structure": {"cell": {"a": 4.444, "b": 27.049, "c": 4.911}, "sites": [["La", "4c", 0, 0.1502, 0.25], ["Sn", "4c", 0, 0.5408, 0.25], ["Sn", "4c", 0, 0.9486, 0.25], ["Bi", "4c", 0, 0.3605, 0.25], ["Bi", "4c", 0, 0.7513, 0.25]], "relaxed_in": "r²SCAN+rVV10", "starting_structure": "a calculated one from the Alexandria database"}, "ground_state": {"method": "r²SCAN+rVV10", "program": "dft", "energy_above_hull_meV_per_atom": 90, "magnetic_order": "none"}, "notes_on_the_results": {"notes": ["By Löwdin's projections, Bi1's p orbital along the axis of Vzz holds 0.91 electrons, and the two across it 1.19 each on average; Bi2's p orbital along the axis of Vzz holds 1.23 electrons, and the two across it 1.01 each on average. These counts move charge from anions to cations, so they compare only between sites with like neighbours, and to about 0.03 electron. In our tests such counts followed large changes of a gradient, but not always those of about 10%.", "At La, Sn1 and Sn2, a coarser mesh of k-points may change the gradient by up to a quarter, or by 0.04 × 10²¹ V/m² where it is small.", "Where the asymmetry is near 1, Vzz's sign and axis say little."]}, "run_times": {"this_property": ["r²SCAN+rVV10 single point with electric field gradients, 2 runs (10 atoms, 800 eV cutoff): 77 s (630 k-points) and 2.7 min (1,440 k-points) on 16 vCPUs (AMD EPYC).", "r²SCAN+rVV10 single point (10 atoms, 400 k-points): 23 s on 16 vCPUs (AMD EPYC).", "Together these used 69 vCPU-minutes."]}}